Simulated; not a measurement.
{"property": "capture of carriers at a defect's level", "host": "β-Ga₂O₃", "formula": "Ga2O3", "space_group": "C2/m", "defect": "C on a site of O", "symbol": "C_O", "level": "(0/-1)", "lies_on": "site 3 of O's 3 kinds (3 Ga at a mean 1.87 Å in the crystal)", "series": ["Capture at the levels of C_O in β-Ga₂O₃", "Capture at the (0/-1) level of C_O in β-Ga₂O₃, alone and with a neighbouring defect", "Capture at the (0/-1) level of defects on a site of O in β-Ga₂O₃", "Capture at the (0/-1) level of C on an anion's site, in several hosts"], "method": "Every value is calculated by DFT, and not measured, in our plane-wave PAW DFT code. Each is under its method's name: the screened hybrid HSE06; DD-r²SCAN, which is r²SCAN with a share of 1/ε∞ = 0.265 of unscreened exact exchange; the middle-range hybrid HISS; or plain r²SCAN, whose gap is too narrow. The cell has 170 sites, on r²SCAN's lattice, with one mean-value k-point and smooth cutoffs centred on 510 eV (HSE06 and HISS) and 540 eV (DD-r²SCAN and r²SCAN). Each charge's start came from a search of many sites, shapes and spins in r²SCAN and HSE06, on an earlier build. HSE06 relaxed those starts. To find two states that a downhill path joins, one charge's structure is then given the other charge and relaxed. Each method relaxed both states at those spins, and followed each along the line through the minima, with closed shells kept unpolarised. Lower electronic states were searched for at both minima's structures, and not at the other points. The points take a looser SCF tolerance than the default, which moved a test's energy by under 0.2 meV. Where the carrier leaves its orbital on the defect, the difference of the two curves is extended as a straight line. Levels have Kumagai and Oba's correction (Phys. Rev. B 89, 195205), and count from that method's own band edges. The ions beyond the cell are added, as a second vibration that a point charge displaces, to the relaxation energies, Huang–Rhys factors, light, barriers and cross-sections. Cross-sections follow Alkauskas, Yan and Van de Walle (Phys. Rev. B 90, 075202), on each method's anharmonic curves. All take HSE06's electron–phonon coupling with the bands within 26 meV of the edge, uncorrected for the cell's charge, and a point charge's Sommerfeld factor at HSE06's harmonic mean mass. That analysis is by our own code. There is no spin–orbit coupling, dispersion term, vibrational entropy or narrowing of the gap by vibrations.", "lab_check": {"result": "This kind missed most of the marks that were set before it was compared with measurements. Only its levels passed. The figures are HSE06's, mostly for Si, Ge and GaN, and no gate oxide or silicon nitride was checked.", "levels": "Passed in HSE06 and DD-r²SCAN, and missed in the other two. 55 of 57 were found, and missed by 0.13 eV on average (10% of the gap), and by up to 0.67. DD-r²SCAN's missed by 0.13, HISS's by 0.18 and r²SCAN's by 0.28. Differences within a host missed by 0.14 eV, which is 90% of their mean size, though those over 0.2 eV had the right sign in 93% of pairs. The only three in oxides (Ga₂O₃ and ZnO) were all about 0.4 eV too shallow (34 to 71% of their depth). HSE06's gaps of GaN and AlN are 8% too narrow, and the other hybrids' 5 to 16% too wide. Oxides' gaps may be further off.", "relaxation_energies": "Missed. 20 were too large by 0.17 eV on average (53% of the measured mean), as an offset and not a factor, and the other hybrids' were larger still. In GaN about 0.07 eV of that comes from how the measured ones are defined. Changes within a host were good to 28%, and those over 0.1 eV had the right sign in 96% of pairs. Ten phonon energies were 37% too low, largely as they leave out the ions beyond the cell.", "light": "Missed. All 16 energies were too low, by 0.45 eV on average (17%; DD-r²SCAN's missed by 12% and HISS's by 11%) and by up to 1.3 in ZnO, though changes over 0.2 eV within a host all had the right sign. Ten widths in GaN were within 11% on average, but their order was unreliable.", "cross_sections": "Missed badly. 30 of 44 got a value. The 16 that release under three times their relaxation energy were off by a median factor of 10, and by up to 10⁵. The other 14 were off by a median factor of about 6,000, and by up to 10¹⁰ or more, nearly all too low, as were all 7 at attractive centres.", "barriers": "Missed. The cross-sections' own had a value for only 11, which missed by 0.02 eV on average, or as much as their size. Of the 16 classical barriers on the curves, 8 were under 0.1 eV, and the rest were 0.12 to 2.3 eV. So a high barrier or a small cross-section here doesn't show that the real capture is slow."}, "known_error": "A random sample, of 69 levels of 25 defects, was repeated in HSE06 in a cell about twice as large, at one k-point. In gaps over 2 eV the levels moved by 0.3% of the gap on average, the relaxation energies by 1.5% of their mean and the barriers by 5% of theirs. In narrower gaps those were 1.3%, 7% and 27%, the last mostly in a few cases. Cross-sections typically moved under twofold, but at worst by over 10⁵ (in Ge). By the later, fuller set of those repeats, about one in nine distances between the minima, and one in seven Huang–Rhys factors, moved by 10% or more. Searching 26 crossings in all coordinates changed their barriers by about 20% of their mean, and lowered 5 by over 0.1 eV. In a small cell, VASP's HSE06 repeated 172 sums of the two relaxation energies to 0.3% of their mean in the wider gaps, and to 0.5% in the narrower. In one more it ended in another electronic state, and was 55% higher. A barrier that rests on an extended curve is rough. Searching 61 defects again, with three times the random moves, found a lower state at 7 of their 183 stable charges (4%).", "definitions": "Q is the mass-weighted distance along the straight line from the higher charge's minimum (x = 0) to the lower's (x = 1). A charge's relaxation energy is its energy at the other's structure above its own minimum. Its phonon energy is from the cell's curvature along Q about that minimum, and its Huang–Rhys factor counts the phonons in its relaxation. A barrier on the curves is the least classical energy at which the two states meet, with the carrier at its band's edge. Tunnelling or a crossing off the line can make a real activation energy far lower, and a repulsive centre's field adds to it. Marcus's is (released − λ)²/4λ, for the mean relaxation energy λ, where the two are within twofold. A capture is inverted if it releases more than the final charge's relaxation energy. Light's energies are vertical ones, between the level and that band's edge. They're given where they lie in the gap and both charges keep the carrier on the defect, and don't show that it glows. A width is at half height, for a Gaussian. It takes one vibration along the line for all those in the cell, and so is narrower than they would give wherever soft and stiff ones both take part. A cross-section is for direct capture by many phonons alone, into one final structure, and is the coefficient over √(3kT/m), with the density-of-states mass. It leaves out capture through excited or hydrogen-like states, other vibrations, Auger capture and light, so a real one can be far larger. The carrier is taken to be in its band, though many oxides trap holes by themselves. A host's atom between the sites, with an empty site beside it, has sometimes just swung aside by about 1 Å, with its bonds whole. A small v is a vacancy.", "notes_with_values_in_HSE06_unless_they_name_another_method": ["In this host HSE06 traps a hole with no defect, about 0.24 eV from its band's edge. So a defect binds one only by as much as its level is deeper than that.", "Some of these results are doubtful; see the notes after them."], "band_gap_eV": {"HSE06": 4.21, "DD-r²SCAN": 5.54, "HISS": 5.39, "r²SCAN": 3.02}, "level_above_valence_band_eV": {"HSE06": 3.69, "DD-r²SCAN": 4.17, "HISS": 4.26, "r²SCAN": 2.59}, "distance_between_the_minima_u½Å": {"HSE06": 4.06, "DD-r²SCAN": 4.0, "HISS": 4.1, "r²SCAN": 3.9}, "longest_move_of_an_atom_Å": {"HSE06": 0.62, "DD-r²SCAN": 0.62, "HISS": 0.63, "r²SCAN": 0.61}, "part_of_each_relaxation_energy_from_ions_beyond_the_cell_eV": 0.3, "states": [{"charge": 0, "net_spin_μB": 0, "structure_in_HSE06": "One C lies 0.61 Å from a 3-fold site of O, with 1 O at 1.58 Å and 3 Ga at 1.94 to 1.98 Å.", "relaxation_energy_eV": {"HSE06": 1.7, "DD-r²SCAN": 1.62, "HISS": 1.73, "r²SCAN": 1.41}, "phonon_energy_meV": {"HSE06": 73, "DD-r²SCAN": 68, "HISS": 73, "r²SCAN": 63}, "Huang_Rhys_factor": {"HSE06": 23.0, "DD-r²SCAN": 23.0, "HISS": 23.0, "r²SCAN": 21.0}}, {"charge": -1, "net_spin_μB": 1, "structure_in_HSE06": "One C lies on a 3-fold site of O, with 3 Ga at 1.87 to 1.90 Å.", "relaxation_is_a_rough_one_from_an_extended_curve_in": "HSE06, DD-r²SCAN, HISS and r²SCAN", "relaxation_energy_eV": {"HSE06": 2.7, "DD-r²SCAN": 3.33, "HISS": 3.54, "r²SCAN": 2.31}, "phonon_energy_meV": {"HSE06": 35, "DD-r²SCAN": 37, "HISS": 37, "r²SCAN": 35}, "Huang_Rhys_factor": {"HSE06": 72.0, "DD-r²SCAN": 86.0, "HISS": 91.0, "r²SCAN": 62.0}}], "electron_capture": {"reaction": "C_O(0) + e⁻ → C_O(-1)", "centre": "neutral", "energy_released_eV": {"HSE06": 0.52, "DD-r²SCAN": 1.37, "HISS": 1.13, "r²SCAN": 0.43}, "barrier_rests_on_an_extended_curve_in": "DD-r²SCAN and r²SCAN", "Marcus's_barrier_eV": {"HSE06": 0.32, "r²SCAN": 0.28}, "absorbed_light_that_frees_the_carrier_eV": {"HSE06": 2.22, "DD-r²SCAN": 2.99, "HISS": 2.86, "r²SCAN": 1.84}, "doubts_on_the_cross_section": "The coupling along the line is very weak, as it is where symmetry forbids it, so other vibrations, or a band just past the edge, may carry the capture.", "direct_multiphonon_cross_section_at_300_K_cm²": {"HSE06": "under 1e-24", "DD-r²SCAN": 8.5e-23, "HISS": "under 1e-24", "r²SCAN": "under 1e-24"}, "in_HSE06": {"coupling_eV_per_u½Å": 0.0015, "coupling_taken_at": "C_O(-1)", "Sommerfeld_factor_at_300_K": 1.0}}, "hole_capture": {"reaction": "C_O(-1) + h⁺ → C_O(0)", "centre": "attractive", "energy_released_eV": {"HSE06": 3.69, "DD-r²SCAN": 4.17, "HISS": 4.26, "r²SCAN": 2.59}, "barrier_on_the_curves_eV": {"HSE06": "not found, as the level stops moving", "DD-r²SCAN": "not found, as the level stops moving", "HISS": "not found, as the level stops moving", "r²SCAN": "not found, as the level stops moving"}, "Marcus's_barrier_eV": {"HSE06": 0.25, "r²SCAN": 0.07}, "emitted_light_eV": {"HSE06": 1.98, "DD-r²SCAN": 2.55, "HISS": 2.53, "r²SCAN": 1.18}, "its_width_at_0_K_eV": {"HSE06": 0.42, "DD-r²SCAN": 0.42, "r²SCAN": 0.41}, "no_cross_section": "The curves give none."}, "agreement_between_methods": {"the_level_lies": {"in the gap's upper half": "HSE06, DD-r²SCAN, HISS and r²SCAN"}, "the_electron's_capture_is": {"not inverted": "HSE06, DD-r²SCAN, HISS and r²SCAN"}, "the_hole's_capture_is": {"inverted": "HSE06, DD-r²SCAN, HISS and r²SCAN"}, "range_of_λ_among_the_hybrids_as_percent_of_its_mean": 18}, "atoms_in_HSE06": {"orbital_that_takes_the_carrier": "By Löwdin's projections at x = 0.5 and one k-point, which can make like atoms differ, it has 63% on C1 (mostly p) and 14% on O1 (mostly p), and 2% on the half of the atoms that is furthest from the defect.", "bonds_and_near_distances_that_change_most_Å_from_0_to_-1": ["O1–C1 1.575 → 2.768", "O1–Ga6 2.226 → 1.946", "O1–Ga5 1.970 → 1.841", "Ga4–O1 1.967 → 1.840", "Ga3–C1 1.978 → 1.902", "Ga2–C1 1.943 → 1.873"], "columns": "atom | place at x = 0, in Å from the defect's middle | move to x = 1, in Å | moments at x = 0 and 1, in μB | Bader charges likewise", "nearest_atoms": ["C1 | 0.00 0.00 0.00 | -0.10 0.00 0.56 | 0.00 0.65 | -0.83 -1.30", "O1 | 0.35 0.00 -1.54 | 0.20 0.00 -0.59 | 0.00 0.04 | -1.20 -1.33", "Ga1 | 0.91 -1.51 0.81 | 0.02 -0.02 0.07 | 0.00 0.06 | 1.77 1.76", "Ga2 | 0.91 1.51 0.82 | 0.02 0.02 0.07 | 0.00 0.06 | 1.77 1.76", "Ga3 | -1.96 0.00 0.30 | -0.04 0.00 0.05 | 0.00 0.05 | 1.86 1.84", "Ga4 | -0.49 1.58 -2.36 | 0.05 -0.05 -0.04 | 0.00 0.01 | 1.97 1.98", "Ga5 | -0.49 -1.58 -2.37 | 0.05 0.05 -0.03 | 0.00 0.01 | 1.96 1.98", "Ga6 | 2.56 0.00 -1.72 | -0.10 0.00 -0.06 | 0.00 0.00 | 2.03 2.04", "O2 | -2.31 -1.54 1.44 | -0.12 -0.05 0.03 | 0.00 0.01 | -1.34 -1.34"]}, "curves_in_HSE06": {"columns": "x | Q in u½Å | the cell's energy in eV above its own minimum, of C_O(0) | of C_O(-1). Brackets mark a point that the curve leaves out, as one charge's electrons are changing their state there or before it, and a dash one that wasn't obtained.", "points": ["-0.35 | -1.42 | 2.689 | (3.878)", "-0.28 | -1.15 | 1.459 | (2.652)", "-0.21 | -0.84 | 0.612 | (1.809)", "-0.18 | -0.72 | 0.411 | (1.608)", "0.00 | 0.00 | 0.000 | (1.197)", "0.17 | 0.68 | 0.154 | (1.328)", "0.33 | 1.35 | 0.430 | 1.238", "0.50 | 2.03 | 0.705 | 0.688", "0.67 | 2.70 | 0.951 | 0.291", "0.83 | 3.38 | 1.177 | 0.069", "1.00 | 4.06 | 1.406 | 0.000", "1.23 | 5.01 | 1.777 | 0.126", "1.51 | 6.14 | 2.372 | 0.591", "1.80 | 7.29 | 3.210 | 1.409", "2.08 | 8.43 | 4.357 | 2.624"]}, "host_crystal": {"primitive_cell_Å": ["0.0000 3.0398 0.0000", "-1.3888 0.0000 5.6410", "6.1283 -1.5199 0.0022"], "supercell_matrix": [[-2, -2, -1], [-4, 1, 0], [1, -1, -2]], "nearest_image_Å": 12.6, "means_over_directions_in_r²SCAN": {"optical_permittivity": 3.78, "static_permittivity": 11.0, "mean_longitudinal_optical_phonon_meV": 80}, "masses_of_one_band_and_valley_in_HSE06": {"electron": {"density_of_states": 0.27, "harmonic_mean": 0.27}, "hole": {"density_of_states": 3.7, "harmonic_mean": 3.6}}}, "notes_on_the_results": {"notes_with_values_in_HSE06_unless_they_name_another_method": ["When the lowest C_O(0) was given an electron, a carrier stayed spread over the cell as it relaxed.", "In HSE06, DD-r²SCAN, HISS and r²SCAN the level stops moving along the line before it reaches the valence band. An excited state, which an extended curve may follow, or other motions could still take it there, so this doesn't show that holes are captured slowly.", "In HSE06, DD-r²SCAN, HISS and r²SCAN an atom moves by over 0.6 Å, so one straight vibration describes the change only roughly."]}, "run_times": ["HSE06 relaxation and search for lower electronic states in our DFT code, 4 runs (170 atoms): 20 to 29 s each on one H100.", "HSE06 in our DFT code: both charges' relaxations, the points of both curves, and the searches for lower electronic states (170 atoms): 197 s on one H100.", "HSE06 relaxation of the perfect supercell, and band edges in the primitive cell, in our DFT code (170 atoms): 19 s on one H200.", "HSE06 electron–phonon couplings with the band edges in our DFT code (170 atoms): 118 s on one H100.", "DD-r²SCAN in our DFT code: both charges' relaxations, the points of both curves, and the searches for lower electronic states (170 atoms): 273 s on one H100.", "DD-r²SCAN relaxation of the perfect supercell, and band edges in the primitive cell, in our DFT code (170 atoms): 17 s on one H200.", "HISS in our DFT code: both charges' relaxations, the points of both curves, and the searches for lower electronic states (170 atoms): 257 s on one H100.", "HISS relaxation of the perfect supercell, and band edges in the primitive cell, in our DFT code (170 atoms): 51 s on one H200.", "r²SCAN in our DFT code: both charges' relaxations, the points of both curves, and the searches for lower electronic states (170 atoms): 700 s on 32 vCPUs (AMD EPYC).", "r²SCAN relaxation of the perfect supercell, and band edges in the primitive cell, in our DFT code (170 atoms): 20 s on 32 vCPUs (AMD EPYC)."]}